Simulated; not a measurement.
{"formula": "Sr3B2N4", "space_group": "Pm-3m", "property": "electronic permittivity and Born charges", "method": {"name": "HSE06 perturbation theory, with the ions held, on the structure from r²SCAN", "program": "dft", "known_error": "In our tests of HSE06 on 19 crystals without moments, the electronic permittivity was typically 2% from the measured one, and at worst 35% too low."}, "notes": ["The indices and the reflectance, at normal incidence, hold well below the gap and above the vibrations, and the polarisability is by Clausius and Mossotti's relation.", "Tensors have x along a and y in the plane of a and b, and a Born tensor is that of the atom at its site's listed position, with a row for each direction of the field. An element's sites are numbered in the structure's order.", "The structure's stability wasn't tested in HSE06.", "The remaining notes are on the crystal's structure and ground state.", "The gap in r²SCAN is typically 20 to 30% too narrow, by our tests."], "caution": "The crystal's structure or ground state is in some doubt; see the notes after the results.", "structure": {"cell": {"a": 7.635}, "sites": [["Sr", "1a", 0, 0, 0], ["Sr", "8g", 0.263, 0.263, 0.263], ["B", "3c", 0, 0.5, 0.5], ["B", "3d", 0.5, 0, 0], ["N", "6e", 0.325, 0, 0], ["N", "6f", 0.1753, 0.5, 0.5]], "relaxed_in": "r²SCAN", "starting_structure": "a calculated one from the Materials Project"}, "values": {"electronic_permittivity": 3.75, "refractive_index": 1.94, "principal_refractive_indices": [1.935, 1.935, 1.935], "birefringence": 0.0, "reflectance_below_the_gap": 0.102, "electronic_polarisability_Å3_per_formula_unit": 16.9, "electronic_permittivity_tensor": [[3.75, 0, 0], [0, 3.75, 0], [0, 0, 3.75]], "born_charges_e": [{"site": "Sr1", "mean": 2.93}, {"site": "Sr2", "mean": 2.43, "tensor": [[2.43, -0.08, -0.08], [-0.08, 2.43, -0.08], [-0.08, -0.08, 2.43]]}, {"site": "B1", "mean": 0.82, "tensor": [[3.13, 0, 0], [0, -0.33, 0], [0, 0, -0.33]]}, {"site": "B2", "mean": 0.95, "tensor": [[3.54, 0, 0], [0, -0.35, 0], [0, 0, -0.35]]}, {"site": "N1", "mean": -2.4, "tensor": [[-3.72, 0, 0], [0, -1.74, 0], [0, 0, -1.74]]}, {"site": "N2", "mean": -2.21, "tensor": [[-2.81, 0, 0], [0, -1.9, 0], [0, 0, -1.9]]}]}, "ground_state": {"method": "r²SCAN", "program": "dft", "energy_above_hull_meV_per_atom": 7, "magnetic_order": "none"}, "notes_on_the_results": {"notes": ["The remaining notes are on the crystal's structure and ground state.", "The crystal lies 7 meV per atom above another structure of this formula, one from OQMD in space group P2_12_12_1."]}, "run_times": {"this_property": ["HSE06 single point (27 atoms, 3×3×3 k-mesh): 19 s on 16 vCPUs (AMD EPYC).", "HSE06 DFPT permittivity and Born charges with their ground state (27 atoms, 3×3×3 k-mesh, further k-points of its own for the field's response): 71 s on 32 vCPUs (AMD EPYC).", "Together these used 43 vCPU-minutes."]}}